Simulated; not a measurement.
{"formula": "CuHg2GaS4", "space_group": "I-4", "property": "infrared spectrum", "method": {"name": "r²SCAN, from the harmonic vibrations at Γ and the Born charges", "program": "dft", "known_error": "In our tests of r²SCAN on 200 measured infrared and Raman lines of 41 crystals, half of the frequencies were within 1.6% and nine in ten within 7%, soft ones worst, but no intensity was compared with a measurement."}, "notes": ["By symmetry, the optical modes are 3A, seen in Raman spectra alone; and 6B + 6E, seen in both Raman and infrared spectra.", "The lines are at their harmonic, transverse frequencies. Stability away from Γ wasn't calculated. Intensities are areas, averaged over directions and for a mole of the formula as it's written. A relative one has the largest as 100, and is null where symmetry forbids the line. Brackets give the direction of the field that is absorbed. Only the main shares of the kinetic energy are given. A line with no motion named may still stretch bonds.", "The remaining notes are on the crystal's structure and ground state.", "The ground state's two gaps alone don't show whether spin–orbit coupling has inverted the bands.", "r²SCAN puts Cu's and Ag's filled d levels too high, so such a compound's gap is typically 0.6 to 1.1 eV too narrow, and can close."], "caution": "Some of these results are doubtful; see the notes after them.", "values": {"infrared_active_lines": 12, "strongest_line_cm-1": null}, "structure": {"cell": {"a": 5.661, "c": 10.972}, "sites": [["Cu", "2a", 0, 0, 0], ["Hg", "2b", 0, 0, 0.5], ["Hg", "2c", 0, 0.5, 0.25], ["Ga", "2d", 0, 0.5, 0.75], ["S", "8g", 0.2075, 0.2506, 0.8758]], "relaxed_in": "r²SCAN", "starting_structure": "a calculated one from the Alexandria database"}, "ground_state": {"method": "r²SCAN", "program": "dft", "energy_above_hull_meV_per_atom": 17, "magnetic_order": "none"}, "notes_on_the_results": {"notes": ["In r²SCAN the least direct gap is only 0.18 eV, which is too small for us to rely on the response to a field. The response to a field didn't converge with the k-points. The DFT code puts the error of ε∞ at 1.5. So the spectrum's numbers are only as calculated, and none but the number of lines counts as a value.", "The Born charges, as means over directions and each element's atoms, are 1.01 for Cu, 2.76 for Hg, 2.71 for Ga and −2.31 for S.", "The highest longitudinal wave lies at 348 cm⁻¹.", "Spin–orbit coupling may invert the bands, and these values, which leave it out, could then be far off."]}, "run_times": {"this_property": ["r²SCAN DFPT Γ-point phonons, permittivity and Born charges with their ground state (8 atoms, 245 k-points): 32 min on 16 vCPUs (AMD EPYC).", "r²SCAN DFPT permittivity and Born charges with their ground state (8 atoms, 864 k-points): 2.7 h on 32 vCPUs (Intel Xeon).", "Together these used 94 vCPU-hours."]}}